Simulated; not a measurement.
{"formula": "K2PbCdO4", "space_group": "P2/m", "property": "spin–orbit splittings at the band edges", "method": {"name": "r²SCAN with spin–orbit coupling", "program": "dft", "known_error": "In our tests on 11 semiconductors with no atom heavier than tellurium, r²SCAN's split-off energies were typically 5% under the measured ones (in Carrier and Wei, arXiv:cond-mat/0403409), while its gaps are usually too narrow, and its spin splittings have had only one test against measurement (Sakano et al., arXiv:1205.3005)."}, "notes": ["The bands, and so the gap, were made self-consistent with spin–orbit coupling, with no atom moved.", "The crystal has an inversion, which with time reversal keeps every level twofold, so no band's spins are split.", "Coordinates of k are in the reciprocal axes of the conventional cell.", "The remaining notes are on the crystal's structure and ground state.", "The gap of an oxide of Zn, Cd, In or tetravalent Sn in r²SCAN is often half the real one."], "structure": {"cell": {"a": 5.892, "b": 3.426, "c": 6.406, "beta": 107.63}, "sites": [["K", "1a", 0, 0, 0], ["K", "1e", 0.5, 0.5, 0], ["Pb", "1f", 0, 0.5, 0.5], ["Cd", "1g", 0.5, 0, 0.5], ["O", "2m", 0.2204, 0, 0.6964], ["O", "2n", 0.247, 0.5, 0.3116]], "relaxed_in": "r²SCAN", "starting_structure": "a calculated one from the Alexandria database"}, "values": {"r²SCAN_gap_without_the_coupling_eV": 1.2, "r²SCAN_gap_with_the_coupling_eV": 1.22, "valence_top_at": "zone-boundary point k = (0, 0, 0.5)", "conduction_bottom_at": "Γ", "valence_spin_splitting_meV": 0, "valence_spin_splitting_coefficient_α_eV_Å": 0, "conduction_spin_splitting_meV": 0, "conduction_spin_splitting_coefficient_α_eV_Å": 0}, "ground_state": {"method": "r²SCAN", "program": "dft", "energy_above_hull_meV_per_atom": 0, "magnetic_order": "none"}, "notes_on_the_results": {"notes": ["Without the coupling, neither edge is a threefold level that lies clear of the other bands, so no split-off energy is given."]}, "run_times": {"this_property": ["r²SCAN+SOC single point with band energies (8 atoms, 80 k-points, with a search for the band edges over many further k-points): 12 s on 16 vCPUs (Intel Xeon)."]}}